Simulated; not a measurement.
{"formula": "Na3OsH7", "space_group": "P4_2/mnm", "property": "large polarons", "method": {"name": "r²SCAN, by Fröhlich's model and Feynman's solution of it, from the band masses, the Born charges and the vibrations at Γ", "program": "dft", "known_error": "In our tests on six simple semiconductors and halides, the electrons' coupling lay within 20% of the value that follows from measurements in five (listed by Devreese, arXiv:cond-mat/0004497) and was half of it in CuCl (whose measured phonon we took from memory), and holes, edges of d or f bands and compounds of Pb, Bi or Po weren't tested."}, "notes": ["Spin–orbit coupling is left out. Where an edge is made of the levels of Os, other than s levels, it can change that carrier's mass severalfold, and the other values change with the mass.", "Masses are in electron masses, at the polar phonons' energy from each band edge, and α is the Fröhlich coupling. The model leaves out short-range forces, which can trap a carrier whatever its α.", "The remaining notes are on the crystal's structure and ground state.", "The gap in r²SCAN is typically 20 to 30% too narrow, by our tests.", "With spin–orbit coupling a gap in r²SCAN is usually too narrow, so it needn't be nearer the real one than the gap without."], "caution": "Some of these results are doubtful; see the notes after them.", "values": {"electron_frohlich_coupling": 4.6, "electron_polaron_binding_meV": 175, "electron_polaron_mass_m_e": null, "hole_frohlich_coupling": null, "hole_polaron_binding_meV": null, "hole_polaron_mass_m_e": null, "mean_longitudinal_polar_phonon_meV": 37}, "structure": {"cell": {"a": 9.504, "c": 5.251}, "sites": [["Na", "4f", 0.117, 0.117, 0], ["Na", "8i", 0.2003, 0.4669, 0], ["Os", "4g", 0.2014, 0.7986, 0], ["H", "4g", 0.3256, 0.6744, 0], ["H", "8i", 0.0684, 0.675, 0], ["H", "8j", 0.2586, 0.2586, 0.2029], ["H", "8j", 0.3972, 0.3972, 0.3033]], "relaxed_in": "r²SCAN", "starting_structure": "a calculated one from the Materials Project"}, "ground_state": {"method": "r²SCAN", "program": "dft", "energy_above_hull_meV_per_atom": 0, "magnetic_order": "none"}, "notes_on_the_results": {"notes": ["ε∞ is 3.15 and ε₀ is 8.62, and 1/ε∞ − 1/ε₀, as a mean over directions, is 0.200. The longitudinal polar modes that screen most lie between 16 and 194 meV. One mean stands for them only roughly.", "Electrons, at Γ: the conductivity mass is 0.83, and α uses ⟨√m⟩² = 1.1. Summed over the polar modes, α is 4.60, and with a mean phonon of 36 meV the length √(ħ/2mω) is 9.7 Å. The polaron is bound by 175 meV, and its mass is 7.1. With the band's anisotropy, the coupling is taken to add to the polaron's mass as α = 6.32 would in a round band. By direction and band, the masses run from about 0.55 to 14 or more, so one mass stands for them only roughly. The polaron's mass counts as no value, since at so strong a coupling it rises steeply with any error in α, and the carrier may trap itself.", "Holes, at Γ: the conductivity mass is 8.7, and α uses ⟨√m⟩² = 9.7, over 2 bands. Summed over the polar modes, α is 13.20, and with a mean phonon of 36 meV the length √(ħ/2mω) is 3.3 Å. The polaron is bound by 777 meV, and its mass is 5000. The bands' mixing, which is left out, would make the polaron heavier. By direction and band, the masses run from about 3.9 to 22 or more, so one mass stands for them only roughly. The polaron's binding and mass are unsure, since so strongly coupled a carrier may well trap itself and hop, which a large polaron's model doesn't describe. None of these numbers for the holes counts as a value, since in r²SCAN another valley at A, or a flat stretch of the band, lies within 0.05 eV of their edge, and the model leaves that out.", "The lowest vibration at Γ, at 22 cm⁻¹, is too near zero to tell whether the crystal would distort."]}, "run_times": {"this_property": ["r²SCAN DFPT Γ-point phonons, permittivity and Born charges with their ground state (44 atoms, 24 k-points, further k-points of its own for the field's response): 40 s on 16 vCPUs (AMD EPYC).", "r²SCAN single point with band energies, 3 runs (44 atoms, 24 k-points): from 6 s (bands at 9 k-points) to 17 s (bands at 49 k-points) on 16 vCPUs, summing to 29 s.", "Together these used 18 vCPU-minutes."]}}